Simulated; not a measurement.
{"formula": "BaIn6", "space_group": "Cmcm", "property": "orbital make-up of the electronic states", "method": {"name": "r²SCAN, with Löwdin's projections of the states", "program": "our DFT code", "known_error": "In our tests on 61 crystals, our DFT code and VASP agreed within 0.05 eV on a centre and 1 point on a share nine times in ten, but another choice of orbitals often changes a share by 10 to 60% of itself, and typically moves a centre by 0.1 eV, or by 0.3 for an early metal's d and 0.7 for a metal's p."}, "notes": ["Our DFT code projects the states on free atoms' orbitals, made orthogonal by Löwdin's method, and our own script averages over energy, so counts and shares are approximate.", "A shell's centre is the mean energy of the middle 80% of its filled states, over all its element's atoms, and its marks are the means around their 10% and 90% points. Its count includes its share of the bonds, so a formally empty shell has one too.", "Energies are from the Fermi level, and states are counted down to −17 eV. A shell may have gaps between its marks, so its centre is a mean and needn't be a level. Weight in a distant band can pull a mark far out, and the centre too.", "Densities of states are of both spins, and are converged to about 5%, except beside narrow peaks and in dips. Those at the Fermi level are averaged over about 0.1 eV, so beside a steep edge they take in its tail.", "The rest of the states lies in shells that aren't named, such as most elements' outer s, or in no orbital, as between the atoms. Most metals' empty p shells aren't projected on, so their neighbours' counts and shares take in part of that weight.", "The empty d shell of Ba is projected on for the shares, and not for the counts.", "The d shell of Ba is wide enough to take in part of the neighbours' states, so its weight at the Fermi level can be too high.", "These states are calculated without spin–orbit coupling, which would split Ba 5p and In 5p."], "values": {"filled_shells": {"Ba 5p": {"electrons_per_atom": 5.9, "centre_eV": -14.19, "lower_mark_eV": -14.3, "upper_mark_eV": -13.8}, "In 5s": {"electrons_per_atom": 1.2, "centre_eV": -5.52, "lower_mark_eV": -8.3, "upper_mark_eV": -2.2}, "In 5p": {"electrons_per_atom": 2.1, "centre_eV": -2.86, "lower_mark_eV": -7.4, "upper_mark_eV": -0.7}}, "states_at_the_fermi_level_per_eV_per_atom": 0.23, "mean_states_per_eV_per_atom_in_ranges_from_the_fermi_level": {"−1.5 to 0 eV": 0.47, "−0.3 to 0 eV": 0.21, "0 to 0.3 eV": 0.29, "0 to 1.5 eV": 0.45}, "shares_at_the_fermi_level_percent": {"In 5p": 65, "Ba 5d": 17, "In 5s": 15, "the rest": 3}, "states_at_the_fermi_level_per_eV_per_atom_of_its_element": {"Ba 5d": 0.28, "In 5s": 0.04, "In 5p": 0.18}}, "structure": {"cell": {"a": 9.685, "b": 9.634, "c": 9.027}, "sites": [["Ba", "4c", 0, 0.1529, 0.25], ["In", "8f", 0, 0.3708, 0.5913], ["In", "16h", 0.2156, 0.1259, 0.5896]], "relaxed_in": "r²SCAN", "starting_structure": "a calculated one from the Open Quantum Materials Database"}, "ground_state": {"method": "r²SCAN", "program": "our DFT code", "energy_above_hull_meV_per_atom": 38, "magnetic_order": "none"}, "notes_on_the_results": {"notes": ["Within 1.5 eV of the Fermi level the density of states, per eV and atom and averaged over about 0.1 eV, is highest (0.67) at −1.35 eV. It stays above half of that from −2.53 to −0.48 eV, which reaches beyond those 1.5 eV. Within 1.5 eV of the Fermi level it is lowest (0.20) at −0.15 eV.", "The remaining notes are on the crystal's structure and ground state.", "The crystal's relaxation began in space group C2/c with 14 atoms in the primitive cell, and ended within 0.03 Å of the higher symmetry of space group Cmcm."]}, "run_times": {"this_property": ["Our DFT code, r²SCAN single point with density of states, 2 runs (14 atoms, 100 k-points, 800-point k-mesh for the density of states): 60 s to 2.1 min each on 16 vCPUs.", "Of these, the runs added for the analysis of the shells (methods run: r²SCAN) used 33 vCPU-minutes.", "Of these, the runs added for the analysis of the Fermi level (methods run: r²SCAN) used 16 vCPU-minutes.", "A calculation may also rest on runs that weren't added for it."]}}